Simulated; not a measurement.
{"formula": "HfNi4Zn", "space_group": "F-43m", "property": "Bader charges", "method": {"name": "r²SCAN, with Bader's analysis of the density", "program": "our DFT code", "known_error": "In our tests on over 100 crystals, our DFT code's and VASP's mean charges of an element differed by 0.01 e in the median, and by about 0.3 e at most, in perchlorates, where our DFT code's match a calculation with all the electrons."}, "notes": ["A Bader charge is not an oxidation state: in a salt it's usually smaller, and in an alloy it also counts how the atoms share the space.", "Our own script averages the atoms' charges, and gives any maximum of the density on a bond between two like atoms of a non-metal or metalloid to those atoms.", "Electrons between the atoms, as in an electride, count as an atom's unless the density has a maximum there.", "The values leave out spin–orbit coupling."], "values": {"mean_charges_e": {"Hf": 1.68, "Ni": -0.46, "Zn": 0.15}, "mean_basin_volumes_Å3": {"Hf": 12.8, "Ni": 12.3, "Zn": 12.8}}, "structure": {"cell": {"a": 6.685}, "sites": [["Hf", "4a", 0, 0, 0], ["Ni", "16e", 0.6242, 0.6242, 0.6242], ["Zn", "4c", 0.25, 0.25, 0.25]], "relaxed_in": "r²SCAN", "starting_structure": "a calculated one from the Alexandria database"}, "ground_state": {"method": "r²SCAN", "program": "our DFT code", "energy_above_hull_meV_per_atom": 21, "magnetic_order": "none"}, "run_times": {"this_property": ["Our DFT code, r²SCAN single point with Bader charges (6 atoms, 11×11×11 k-mesh): 17 s on 4 vCPUs (AMD EPYC)."]}}